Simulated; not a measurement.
{"formula": "LaSc3", "space_group": "P-6m2", "property": "optical response and colour of a metal", "method": {"name": "r²SCAN", "program": "dft", "known_error": "In our tests on 21 metals, its reflectance near 633 nm missed the measured one by 4 percentage points in the median, but by 19 to 28 in copper, TiN and AuAl₂, and in an earlier test by 38 in VN."}, "notes": ["The spectrum is that of independent particles, without local fields or spin–orbit coupling. The free electrons' damping isn't calculated, but taken as 0.1 eV. The transitions between bands are smeared by 0.1 eV, and their lifetimes, which would smooth peaks and dips, are left out.", "A reflectance is a flat surface's at normal incidence, and the colour is that of its mirror reflection in daylight. They and ε are means over polarisations. The film is free-standing and has that mean ε, and the sunlight is AM1.5G. The sphere is far smaller than the wavelength, and a value for a range is a mean over photon energy.", "These are the figures of the magnetic order that is given, and can change much with that order. The plasma energy and colour can be far off if the moments are false. r²SCAN misplaces the f levels of La, so the transitions from or to them are unreliable.", "The lowest plasmon is taken as the first energy at which ε₁ rises through zero with an ε₂ under 2, or under 5 if that zero is sharp. The strongest peak of energy loss can lie far higher. Over 8 eV ε₁ often grazes zero, so the plasmon can be many eV wide, and another zero could have counted. Its energy hasn't been tested against measurement.", "The remaining notes are on the crystal's structure and ground state.", "r²SCAN can give a metal moments that are too large, or that the real one lacks, and can choose the wrong order."], "values": {"unscreened_plasma_energy_of_free_electrons_eV": 2.62, "least_unscreened_plasma_energy_over_polarisations_eV": 1.25, "polarisation_of_plasmon_and_onset": "across c", "lowest_plasmon_eV": 11.87, "interband_onset_eV": null, "reflectance_percent": {"450 nm": 62, "550 nm": 62, "633 nm": 65, "650 nm": 65}, "permittivity_at_633_nm": {"ε1": -9.7, "ε2": 22}, "interband_ε2": {"0.5 eV": 72, "0.75 eV": 64, "1 eV": 39, "1.25 eV": 31, "1.5 eV": 31, "2 eV": 20, "3 eV": 9.4, "5 eV": 3.7}, "plasmonic_quality_−ε1/ε2_at_633_nm": 0.45, "colour_CIELAB": {"L*": 83, "a*": 1, "b*": 1, "C*": 1}, "sunlight_absorbed_by_an_opaque_piece_percent": 36, "daylight_through_a_10_nm_film_percent": 23, "width_of_hyperbolic_range_eV": 0.0, "absorption_of_a_small_sphere_in_water_um2_per_um3": {"400 to 700 nm": 18, "700 to 1350 nm": 4.5}, "mean_interband_ε2_from_800_to_2500_nm": 46}, "structure": {"cell": {"a": 3.412, "c": 11.015}, "sites": [["La", "1a", 0, 0, 0], ["Sc", "1b", 0, 0, 0.5], ["Sc", "2h", "1/3", "2/3", 0.2694]], "relaxed_in": "r²SCAN", "starting_structure": "a calculated one from the Alexandria database"}, "ground_state": {"method": "r²SCAN", "program": "dft", "energy_above_hull_meV_per_atom": 87, "magnetic_order": "antiferromagnetic"}, "notes_on_the_results": {"notes": ["The free electrons' plasma energy is 2.62 eV (3.1 across c and 1.3 along c). The plasmon is given for light polarised across c, where the crystal conducts best. That polarisation's ε₁ first rises through zero at 0.61 eV, but with an ε₂ of 62 that is too damped to count as a plasmon. The lowest zero that is sharp, or has little loss, is the plasmon at 11.87 eV.", "Up to 8 eV, the mean ε₂ of the transitions between bands has a local peak of 4.7 at 5.2 eV. For light polarised across c, the ε₂ of the transitions between bands is already over 1 at 0.3 eV, the lowest energy that is looked at, so no onset is given. A clear window, in which it stays under 1 just above the plasmon, is looked for only where the plasmon lies under 5 eV.", "Between 0.5 and 5 eV, a small sphere of it in water absorbs with its most prominent peak at 4.80 eV, where its cross-section for each volume is 128 μm² per μm³ and ε is −2.7 + 3.1i for the polarisation that absorbs most. The sphere's plasmon needs ε₁ near −3.5 and a small ε₂.", "From 0.3 eV, the lowest energy that is looked at, to 0.60 eV, ε₁ is negative for one polarisation and positive for another. But to count as hyperbolic it has to be larger in size than ε₂ in both, and no such range is 0.05 eV wide. Within that stretch it comes nearest at 0.30 eV, where ε is −23 + 112i across c and 31 + 127i along c."]}, "run_times": {"this_property": ["r²SCAN single point with independent-particle optics (8 atoms, 1,200 k-points, 161 bands, k·p interpolation between the k-points, spin-polarised): 2.9 min on 16 vCPUs (AMD EPYC)."]}}